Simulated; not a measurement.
{"material": "amorphous H₃₁B₂₇C₂₃N₁₉ at 2.721 g/cm³", "family": "covalent amorphous films", "design": {"base": "B", "second": "H", "second_percent": 31, "third": "C", "third_percent": 23, "fourth": "N", "fourth_percent": 19, "packing": 100}, "nominal_atomic_percent": {"B": 27.0, "C": 23.0, "H": 31.0, "N": 19.0}, "method": "One cell of this glass, which learned potentials quenched from the melt and DFT then relaxed. One cell's values scatter about the glass's. Springs hindered gas molecules from forming while it was hot, and where there is Si they also hinder any O from bonding to C or H. The density is an input. So fast a quench leaves far more dangling bonds than a real film has, and the composition may really crystallise or unmix. VASP then calculated the cells in r²SCAN+rVV10 at one k-point, without spin. A cell counts as relaxed if no force is over 0.15 eV/Å. A learned potential proposes how the ions follow a strain or a field, and directions in which it slides are pinned. That can leave one cell's modulus a fifth too high. The moduli are Voigt's averages, an upper bound. Neighbours are counted within 0.4 Å of the sum of their covalent radii but not across four-membered rings, and their means are over the atoms other than hydrogen. The mean bond length averages each kind of bond's median, and leaves out bonds to hydrogen. The formation energy is from the elements' crystals and molecules, whose runs had their own cutoff and k-meshes, with no correction. The electrons' responses are plain r²SCAN's. The spectrum is of independent electrons on a finer mesh, with the empty bands raised by HSE06's shift. The index is at 633 nm, from ε∞ in a finite field, with that spectrum's dispersion. A defect's absorption can pull a cell's index below √ε∞.", "check_against_measurements": {"summary": "Against measurements on deposited films, at their measured densities, this method's mean error, and its root-mean-square error in a change, were: Young's modulus 15% high and 31% (9 cases, and 4 with no value); index 31% high and 76% (10 cases, and 7 with no value); dielectric constant κ 4% low and 23% (13 cases, and 1 with no value). Over amorphous materials of all sorts, they were 1% high and 2% for 50 bond lengths, and 1% high and 13% for 53 coordination numbers. The index did no better than predicting no change. No formation energy or thermal conductivity was compared.", "properties": {"Young's modulus": {"bar": "missed, with an error in a change of 31%, against a bar of 22% and 143% for predicting no change", "least_change_taken_as_resolved": "37%"}, "dielectric constant κ": {"bar": "missed, with an error in a change of 23%, against a bar of 15% and 40% for predicting no change", "least_change_taken_as_resolved": "27%"}, "mean bond length": {"bar": "missed, with an error in a change of 2.7% among films, against a bar of 2% and 22% for predicting no change", "least_change_taken_as_resolved": "4%"}, "mean coordination number": {"bar": "missed, with an error in a change of 13% (15% among films), against a bar of 10% and 69% for predicting no change", "least_change_taken_as_resolved": "17%"}}, "failed": {"refractive index": "an error in a change of 76%, against a bar of 3.5% and 18% for predicting no change"}}, "atoms_in_the_cell": {"B": 35, "C": 30, "H": 40, "N": 25}, "density_g_per_cm3": 2.721, "youngs_modulus_gpa": 438.742, "mean_coordination": 3.822, "mean_bond_length_angstrom": 1.531, "formation_energy_ev_per_atom": -0.064, "pressure_gpa": 28.937, "static_dielectric_constant": 8.009, "refractive_index": 2.624, "bulk_modulus_gpa": 290.775, "shear_modulus_gpa": 175.705, "electronic_dielectric_constant": 5.708, "hse06_gap_between_levels_at_gamma_ev": 2.156, "failures": [], "structure_from_the_learned_potential": {"cubic_cell_side_angstrom": 8.833, "positions_angstrom": {"B": [[4.122, 8.394, 8.088], [3.01, 7.137, 5.989], [7.548, 7.129, 5.368], [1.524, 0.716, 2.426], [6.11, 2.551, 6.293], [7.097, 4.46, 8.811], [3.812, 2.874, 5.575], [7.05, 4.911, 6.319], [2.83, 0.68, 6.511], [1.129, 2.241, 5.154], [1.888, 2.821, 6.944], [0.408, 5.41, 2.916], [4.616, 4.287, 3.36], [5.872, 3.997, 1.848], [2.747, 7.306, 2.647], [0.588, 5.257, 0.025], [8.289, 3.459, 7.306], [6.077, 8.316, 3.103], [2.754, 4.963, 7.626], [3.506, 5.0, 5.413], [5.352, 6.113, 7.666], [8.177, 1.075, 3.85], [7.783, 1.227, 7.812], [4.964, 3.71, 7.851], [7.775, 6.662, 7.848], [4.986, 8.596, 5.493], [5.522, 1.805, 4.178], [2.102, 2.901, 0.672], [6.53, 5.824, 3.741], [6.382, 8.204, 0.459], [7.105, 3.568, 4.162], [2.56, 1.254, 0.777], [1.257, 0.51, 0.112], [5.252, 6.312, 6.029], [4.409, 0.06, 1.664]], "C": [[1.135, 5.638, 5.496], [4.338, 2.869, 4.066], [0.543, 2.884, 6.476], [0.133, 2.822, 2.165], [2.439, 5.718, 6.262], [8.816, 1.416, 0.156], [0.143, 7.371, 0.933], [8.221, 7.402, 3.946], [2.709, 6.088, 3.526], [1.371, 6.149, 4.094], [0.877, 7.56, 3.98], [1.137, 8.53, 5.058], [0.212, 0.806, 5.193], [8.445, 0.313, 6.651], [7.603, 7.22, 0.433], [3.953, 0.351, 3.141], [4.557, 6.649, 0.981], [3.179, 3.227, 1.817], [2.797, 1.214, 3.24], [3.03, 2.642, 3.23], [4.263, 4.185, 1.743], [0.444, 2.791, 0.691], [3.962, 5.304, 0.777], [1.699, 3.235, 3.96], [7.785, 7.774, 6.685], [4.234, 5.032, 8.157], [6.236, 3.188, 8.565], [6.174, 2.634, 1.112], [0.897, 3.901, 2.879], [8.627, 3.984, 8.763]], "H": [[2.839, 7.659, 0.699], [6.044, 1.571, 5.544], [0.556, 0.154, 7.132], [2.135, 0.752, 7.787], [7.865, 8.597, 2.372], [0.415, 6.287, 5.986], [2.343, 1.004, 4.197], [5.305, 6.6, 1.764], [4.533, 1.495, 0.142], [4.629, 5.098, 5.917], [6.761, 7.974, 7.0], [1.138, 7.447, 7.975], [2.056, 4.024, 4.569], [8.295, 0.931, 0.976], [5.554, 4.088, 5.256], [6.72, 0.412, 8.403], [0.696, 1.951, 7.112], [7.065, 2.058, 1.254], [7.146, 6.396, 0.963], [1.707, 4.173, 2.191], [8.219, 4.57, 6.468], [6.154, 8.55, 5.666], [1.673, 6.185, 1.427], [0.212, 8.006, 1.775], [2.896, 5.457, 0.894], [7.947, 3.13, 2.247], [0.149, 6.039, 7.917], [4.684, 1.304, 7.06], [6.835, 2.076, 2.746], [3.558, 8.197, 3.498], [3.127, 3.886, 5.696], [0.709, 4.655, 5.487], [5.357, 1.999, 1.37], [7.622, 6.462, 2.268], [4.78, 6.836, 3.757], [6.518, 4.916, 1.089], [3.138, 7.727, 7.91], [8.213, 3.94, 4.222], [1.791, 5.452, 8.429], [3.444, 3.032, 8.054]], "N": [[5.089, 0.408, 4.028], [0.298, 1.491, 2.737], [1.135, 7.878, 0.052], [2.196, 8.368, 5.82], [2.593, 2.005, 5.925], [5.842, 8.748, 1.695], [1.561, 8.099, 2.827], [6.946, 2.083, 3.758], [7.913, 6.177, 3.197], [5.689, 6.93, 3.349], [6.179, 4.455, 3.272], [3.555, 7.555, 1.45], [4.748, 2.897, 6.724], [0.674, 6.011, 1.361], [2.511, 3.413, 8.081], [4.3, 0.395, 6.798], [3.908, 0.733, 0.385], [6.623, 6.017, 5.31], [5.166, 7.362, 8.613], [4.325, 7.29, 5.544], [3.621, 5.232, 3.983], [7.036, 2.489, 7.485], [6.467, 3.759, 5.535], [7.571, 8.538, 3.345], [6.8, 5.5, 7.718]]}}, "structure_relaxed_by_dft": {"cubic_cell_side_angstrom": 8.833, "positions_angstrom": {"B": [[4.132, 8.393, 8.03], [3.033, 7.125, 5.944], [7.566, 7.151, 5.368], [1.522, 0.738, 2.384], [6.143, 2.519, 6.323], [7.088, 4.44, 8.825], [3.836, 2.902, 5.587], [7.069, 4.904, 6.312], [3.001, 0.661, 6.244], [1.106, 2.24, 5.146], [1.882, 2.822, 6.947], [0.416, 5.414, 2.92], [4.64, 4.288, 3.366], [5.876, 4.019, 1.878], [2.729, 7.299, 2.589], [0.584, 5.252, 0.022], [8.286, 3.452, 7.321], [6.08, 8.332, 3.069], [2.784, 4.97, 7.614], [3.513, 4.985, 5.401], [5.362, 6.097, 7.635], [8.167, 1.086, 3.856], [7.759, 1.191, 7.857], [4.969, 3.693, 7.87], [7.797, 6.625, 7.861], [5.04, 8.567, 5.428], [5.508, 1.811, 4.102], [2.114, 2.903, 0.655], [6.556, 5.831, 3.743], [6.373, 8.172, 0.453], [7.116, 3.564, 4.195], [2.543, 1.263, 0.605], [1.129, 0.463, 0.325], [5.286, 6.318, 5.987], [4.384, 0.066, 1.619]], "C": [[1.142, 5.657, 5.503], [4.326, 2.881, 4.053], [0.542, 2.898, 6.462], [0.14, 2.844, 2.18], [2.452, 5.722, 6.264], [8.728, 1.382, 0.254], [0.128, 7.316, 0.976], [8.22, 7.422, 3.939], [2.718, 6.098, 3.54], [1.389, 6.173, 4.113], [0.883, 7.57, 3.967], [1.142, 8.54, 5.043], [0.205, 0.79, 5.205], [8.506, 0.311, 6.682], [7.594, 7.194, 0.441], [3.932, 0.342, 3.106], [4.55, 6.655, 0.952], [3.155, 3.265, 1.812], [2.771, 1.197, 3.22], [3.015, 2.631, 3.224], [4.237, 4.191, 1.74], [0.437, 2.782, 0.705], [3.959, 5.307, 0.757], [1.706, 3.229, 3.966], [7.846, 7.753, 6.707], [4.257, 5.035, 8.133], [6.219, 3.172, 8.597], [6.127, 2.633, 1.163], [0.902, 3.924, 2.898], [8.626, 3.978, 8.774]], "H": [[2.79, 7.63, 0.669], [6.155, 1.528, 5.635], [0.639, 0.203, 7.148], [1.921, 0.977, 8.288], [7.891, 8.64, 2.367], [0.426, 6.316, 5.986], [2.341, 0.998, 4.183], [5.313, 6.602, 1.718], [4.551, 1.49, 0.08], [4.645, 5.088, 5.896], [6.819, 7.958, 7.017], [0.998, 7.564, 7.981], [2.074, 4.026, 4.559], [8.128, 1.006, 1.084], [5.568, 4.049, 5.269], [6.714, 0.392, 8.333], [0.644, 1.967, 7.122], [7.014, 2.044, 1.301], [7.109, 6.368, 0.964], [1.714, 4.213, 2.207], [8.243, 4.555, 6.465], [6.211, 8.516, 5.587], [1.666, 6.171, 1.423], [0.187, 7.916, 1.843], [2.89, 5.447, 0.868], [7.953, 3.168, 2.233], [0.16, 6.005, 7.88], [4.736, 1.308, 6.972], [6.879, 2.139, 2.76], [3.581, 8.198, 3.506], [3.11, 3.888, 5.752], [0.71, 4.674, 5.484], [5.307, 1.992, 1.421], [7.62, 6.472, 2.269], [4.791, 6.83, 3.694], [6.482, 4.939, 1.12], [3.11, 7.786, 7.867], [8.222, 3.934, 4.258], [1.749, 5.477, 8.393], [3.424, 3.016, 8.018]], "N": [[5.098, 0.424, 3.988], [0.289, 1.519, 2.76], [1.125, 7.854, 0.107], [2.217, 8.366, 5.821], [2.608, 1.981, 5.939], [5.825, 8.755, 1.65], [1.572, 8.091, 2.806], [6.946, 2.097, 3.78], [7.928, 6.183, 3.192], [5.714, 6.931, 3.318], [6.197, 4.454, 3.296], [3.537, 7.55, 1.407], [4.756, 2.86, 6.75], [0.67, 5.98, 1.373], [2.507, 3.446, 8.054], [4.366, 0.379, 6.717], [3.915, 0.726, 0.298], [6.662, 6.011, 5.312], [5.163, 7.354, 8.567], [4.344, 7.274, 5.474], [3.618, 5.239, 3.969], [7.044, 2.482, 7.522], [6.481, 3.739, 5.558], [7.569, 8.554, 3.328], [6.796, 5.48, 7.714]]}}, "run_times": ["melt and quenches on learned NEPs in LAMMPS, and an anneal on PET-MAD-S 1.6, 6 runs (127 to 130 atoms): 6,602 to 11,175 s each on 4 vCPUs (AMD EPYC).", "r²SCAN+rVV10 relaxation in VASP, 6 runs (127 to 130 atoms): 388 to 1,104 s each on 16 vCPUs (AMD EPYC, Intel Xeon).", "r²SCAN response to a field in VASP, 4 runs (127 to 130 atoms): 333 to 1,009 s each on 16 vCPUs (AMD EPYC, Intel Xeon).", "r²SCAN+rVV10 force constants in VASP, 3 runs (127 to 130 atoms): 394 to 804 s each on 16 vCPUs (AMD EPYC, Intel Xeon).", "r²SCAN+rVV10 elastic constants in VASP, 6 runs (127 to 130 atoms): 552 to 1,179 s each on 16 vCPUs (AMD EPYC, Intel Xeon).", "HSE06 levels in VASP, 4 runs (127 to 130 atoms): 56 to 89 s each on 16 vCPUs (AMD EPYC, Intel Xeon).", "r²SCAN optical spectrum in VASP, 4 runs (127 to 130 atoms): 222 to 337 s each on 16 vCPUs (AMD EPYC, Intel Xeon).", "r²SCAN+rVV10 force constants in VASP, with no result: 489 s on 16 vCPUs (Intel Xeon)."]}